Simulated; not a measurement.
{"formula": "V2Rh3Pt3", "space_group": "Pmmm", "property": "plasma frequency and Fermi velocity", "method": {"name": "r²SCAN", "program": "The DFT code and BoltzTraP2 26.3.1", "known_error": "In our tests on 28 metals, its plasma frequencies missed the measured ones by 13% in the median and were mostly too high, most of all in the magnets Fe and FeSn, at 1.7 and 2.6 times the measured."}, "notes": ["BoltzTraP2 interpolated the bands from 2047 irreducible k-points. The sums over the Fermi surface are at 300 K, without spin–orbit coupling. The plasma frequency is Drude's, unscreened. All electrons are taken to have one mean free path λ, which isn't calculated. Correlations that make electrons heavier are left out.", "These are the figures of the magnetic order that is given, and can change much with that order.", "The remaining notes are on the crystal's structure and ground state.", "r²SCAN can give a metal moments that are too large, or that the real one lacks, and can choose the wrong order."], "structure": {"cell": {"a": 3.834, "b": 3.875, "c": 7.593}, "sites": [["V", "2q", 0, 0, 0.2451], ["Rh", "1b", 0.5, 0, 0], ["Rh", "1d", 0.5, 0, 0.5], ["Rh", "1e", 0, 0.5, 0], ["Pt", "1g", 0, 0.5, 0.5], ["Pt", "2t", 0.5, 0.5, 0.2477]], "relaxed_in": "r²SCAN", "starting_structure": "a calculated one from the Alexandria database"}, "values": {"plasma_frequency_eV": 4.88, "rms_fermi_velocity_1e5_m_per_s": 3.66, "resistivity_times_mean_free_path_1e-16_ohm_m2": 8.23, "lowest_plasma_frequency_eV": 4.76, "highest_plasma_frequency_eV": 5.02, "resistivity_times_mean_free_path_along_best_axis_1e-16_ohm_m2": 7.74, "resistivity_times_mean_free_path_along_worst_axis_1e-16_ohm_m2": 8.69, "spin_polarisation_of_current_percent": 12}, "ground_state": {"method": "r²SCAN", "program": "dft", "energy_above_hull_meV_per_atom": 0, "magnetic_order": "ferromagnetic"}, "notes_on_the_results": {"notes": ["The plasma frequency is 5.02 eV along a, 4.86 along b and 4.76 along c, with a root mean square of 4.88.", "The resistivity times λ is 7.74 × 10⁻¹⁶ Ω m² along a, 8.32 along b and 8.69 along c, with a harmonic mean of 8.23.", "The mean plasma frequency is 3.65 eV for the majority spin and 3.24 eV for the minority spin, which add in squares. In these sums the two spins have 0.63 and 0.33 states per eV and atom, with root-mean-square velocities of 3.39 and 4.13 × 10⁵ m/s. With one relaxation time, the current's spin polarisation is 12%, in favour of the majority spin."]}, "run_times": {"this_property": ["r²SCAN single point with band energies, 11 runs (8 atoms, 800 k-points, spin-polarised): from 16 s (bands at 512 k-points) to 29 s (bands at 320 k-points) on 16 vCPUs (AMD EPYC), summing to 4.1 min.", "BoltzTraP2, band interpolation and Boltzmann transport, 4 runs (8 atoms): from 12 s (18 bands, 125 irreducible k-points) to 47 s (20 bands, 2,047 irreducible k-points) on 4 vCPUs (AMD EPYC), summing to 91 s.", "Together these used 72 vCPU-minutes."]}}